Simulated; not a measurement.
{"formula": "SrMg3GeN4", "space_group": "Cm", "property": "refractive index and optical absorption", "method": {"name": "r²SCAN by independent particles, moved to HSE06's gap, without excitons, local fields, phonons or spin–orbit coupling", "program": "dft", "known_error": "In our tests on 54 crystals with direct gaps over 1.2 eV, it missed the refractive index measured below the gap by 3% on average, while Abbe numbers were about a quarter too high, and absorption near the edge was often only half the measured."}, "notes": ["The onsets share the error of HSE06's gap. In our tests on 150 semiconductors to which it gave 1 to 4 eV, HSE06 missed the measured gap by 0.3 eV on average, and was up to about 1 eV too narrow in ionic ones.", "The remaining notes are on the crystal's structure and ground state.", "The gap in r²SCAN is typically 20 to 30% too narrow, by our tests."], "structure": {"cell": {"a": 11.793, "b": 3.35, "c": 8.39, "beta": 134.57}, "sites": [["Sr", "2a", 0, 0, 0], ["Mg", "2a", 0.1713, 0, 0.8243], ["Mg", "2a", 0.364, 0, 0.5533], ["Mg", "2a", 0.8119, 0, 0.1887], ["Ge", "2a", 0.6254, 0, 0.433], ["N", "2a", 0.2045, 0, 0.6109], ["N", "2a", 0.4122, 0, 0.1815], ["N", "2a", 0.5885, 0, 0.8568], ["N", "2a", 0.7415, 0, 0.3562]], "relaxed_in": "r²SCAN", "starting_structure": "a calculated one from the Materials Project"}, "values": {"refractive_index_at_long_wavelengths": 2.21, "electronic_permittivity": 4.88, "refractive_index_at_589_nm": 2.32, "refractive_index_at_589_nm_by_polarisation": {"at 22° from a": 2.3, "along b": 2.32, "at 23° from c": 2.34}, "birefringence_at_long_wavelengths": 0.024, "birefringence_at_589_nm": 0.041, "abbe_number": null, "onset_of_direct_absorption_at_1_per_μm_eV": 2.74, "onset_above_band_gap_eV": 0.32, "onset_of_direct_absorption_at_10_per_μm_eV": 3.5, "direct_absorption_at_589_nm_per_μm": 0, "efficiency_of_an_ideal_solar_cell_0.5_μm_thick_by_direct_absorption_percent": 8.8}, "ground_state": {"method": "r²SCAN", "program": "dft", "energy_above_hull_meV_per_atom": 66, "magnetic_order": "none"}, "notes_on_the_results": {"notes": ["Every transition is moved up by 0.70 eV, which makes the least direct gap 2.45 eV, as in HSE06. The band gap in HSE06 is 2.42 eV, and without phonons nothing is absorbed between the two.", "The transition across r²SCAN's least direct gap, at Γ, is weak: its Kane energy 2|p|²/m is 0.61 eV, as a mean over polarisations. The first transition at that point whose mean Kane energy is 1 eV or more lies 0.28 eV higher.", "Some polarisation reaches 1 per μm at 2.49 eV, and at 2.93 eV all of them do, a spread of 0.44 eV. The first polarisation lies along b and the last perpendicular to the bc plane, 90° apart.", "Up to 9 eV, the mean ε₂, smoothed by 0.1 eV, has peaks of 2.1 at 3.9 eV and 5.6 at 6.4 eV.", "The mean index rises by 0.1133 from 656 to 486 nm, for an Abbe number of 11.7, which doesn't count, since the crystal absorbs at or near those wavelengths.", "Sunlight (AM1.5G) offers 7.2 mA/cm² above the band gap of 2.42 eV, of which a film 500 nm thick on a mirror, with no reflection at its front, absorbs 4.5. With only the radiative loss of a perfect absorber with that gap, a film's efficiency would be 8.8%.", "The remaining notes are on the crystal's structure and ground state.", "The crystal lies 66 meV per atom above another structure of this formula, one built by analogy with a form of SrMg₃SiN₄, in space group I4_1/a."]}, "run_times": {"this_property": ["HSE06 single point with band energies (9 atoms, 81 k-points, bands at 3 k-points): 9 s on 16 vCPUs (AMD EPYC).", "r²SCAN single point with independent-particle optics (9 atoms, 160 k-points, 80-point k-mesh for the optics, 69 bands, k·p interpolation between the k-points): 1.7 min on 4 vCPUs (Intel Xeon).", "r²SCAN single point with independent-particle optics (9 atoms, 160 k-points, 1 k-point for the optics, 19 empty bands): 32 s on 4 vCPUs (Intel Xeon).", "Together these used 11 vCPU-minutes."]}}